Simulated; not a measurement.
{"formula": "TeSe2", "space_group": "P1", "property": "band gap", "method": {"name": "HSE06, without phonons or spin–orbit coupling, but for the values that name the coupling", "program": "dft", "known_error": "In our tests on 150 semiconductors to which it gave 1 to 4 eV, HSE06 missed the measured gap by 0.3 eV on average, and was up to about 1 eV too narrow in ionic ones."}, "notes": ["HSE06's band edges were sought on its k-mesh, at points where the ground state's bands lie at or near their edges, and where its own levels pointed to a narrower gap. So a place that symmetry doesn't fix is usually taken from those bands, and is only rough.", "The change that spin–orbit coupling makes to the gap is from HSE06 made self-consistent with it.", "In our tests on 16 gaps under 4 eV, HSE06 with the coupling was 0.2 eV narrower than measured on average, and it can be 1 eV narrower in an ionic crystal.", "Coordinates of k are in the reciprocal axes of the conventional cell."], "values": {"band_gap_eV": 1.03, "gap_type": "indirect", "valence_top_at": "near k = (0.14, −0.5, 0)", "conduction_bottom_at": "near k = (0.32, −0.5, 0)", "least_direct_gap_eV": 1.14, "least_direct_gap_at": "near k = (0.3, 0.49, 0.01)", "band_gap_with_spin_orbit_eV": 0.93, "least_direct_gap_with_spin_orbit_eV": 1.0}, "structure": {"cell": {"a": 4.347, "b": 5.297, "c": 7.586, "alpha": 90.43, "beta": 90.72, "gamma": 90.34}, "sites": [["Te", "1a", 0, 0, 0], ["Te", "1a", 0.4134, 0.6482, 0.1375], ["Se", "1a", 0.3912, 0.3296, 0.8771], ["Se", "1a", 0.5907, 0.9794, 0.5094], ["Se", "1a", 0.9226, 0.6515, 0.6199], ["Se", "1a", 0.9254, 0.3112, 0.4011]], "relaxed_in": "r²SCAN+rVV10", "starting_structure": "a calculated one from the Alexandria database"}, "ground_state": {"method": "r²SCAN+rVV10", "program": "dft", "energy_above_hull_meV_per_atom": 21, "band_gap_eV": 0.63, "band_gap_with_spin_orbit_eV": 0.54, "magnetic_order": "none"}, "notes_on_the_results": {"notes": ["At their nearest, the two edges' k-points lie 0.26 Å⁻¹ apart.", "The remaining notes are on the crystal's structure and ground state.", "The crystal lies 21 meV per atom above another structure of this formula, one from the Materials Project in space group C2."]}, "run_times": {"this_property": ["HSE06 single point with band energies (6 atoms, 90 k-points, bands at 9 k-points): 30 s on 16 vCPUs (AMD EPYC).", "HSE06 single point with band energies (6 atoms, 24 k-points, bands at 5 k-points): 26 s on 16 vCPUs (Intel Xeon).", "HSE06+SOC single point with band energies (6 atoms, 24 k-points, bands at 5 k-points): 4.7 min on 16 vCPUs (Intel Xeon).", "Together these used 90 vCPU-minutes."]}}